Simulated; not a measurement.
{"formula": "LaCe3Se4", "space_group": "Cmmm", "property": "magnetic ground state among collinear orders", "method": {"name": "r²SCAN+rVV10", "program": "dft", "known_error": "On compounds of Ce, Yb and the actinides in our tests, it told rightly whether a magnet has a net moment or is an antiferromagnet in 29 of 41, and gave moments to 30 of 43 that have no magnetic order. Its competing phases and elements may have used any of our builds. Put on one zero, their energies agreed within 0.13 meV per atom in nine of ten, but about one magnetic run in fifty ended in another state."}, "notes": ["The moments are spins alone, and a site's is that within a sphere whose radius is about 0.4 of its atom's shortest bond.", "A label such as Ce1 counts that element's sites, in the structure's order.", "r²SCAN leaves the 4f electron of trivalent Ce at the Fermi level, which can make an insulator a metal. A partly filled 4f shell has several states in r²SCAN, and a calculation can end in one that is up to 0.1 eV per atom above the lowest.", "r²SCAN+rVV10 can give a metal moments that are too large, or that the real one lacks, and can choose the wrong order.", "The moment on Ce is the spin alone, without the orbital moment, which opposes the spin and is usually larger."], "caution": "Some of these results are doubtful; see the notes after them.", "values": {"magnetic_order": "antiferromagnetic", "kind_of_order_is_decided_in_this_method": false, "net_moment_μB_per_formula_unit": 0.0, "site_moments_μB": {"Ce1": [1.07, -1.07], "Ce2": [1.08, -1.08]}, "list_of_orders": [{"order": "the ground state's order (spins opposed in all of the Ce2–Ce2 pairs at 4.26 Å, half of the Ce1–Ce2 pairs at 4.26 Å, all of the Ce1–Ce1 pairs at 4.27 Å and none of the Ce2–Ce2 pairs at 6.03 Å)", "energy_meV_per_magnetic_atom": -22}, {"order": "spins opposed in none of the Ce2–Ce2 pairs at 4.26 Å, all of the Ce1–Ce2 pairs at 4.26 Å, none of the Ce1–Ce1 pairs at 4.27 Å and none of the Ce2–Ce2 pairs at 6.03 Å", "energy_meV_per_magnetic_atom": -20}, {"order": "spins opposed in all of the Ce2–Ce2 pairs at 4.26 Å, half of the Ce1–Ce2 pairs at 4.26 Å, all of the Ce1–Ce1 pairs at 4.27 Å and 1/3 of the Ce2–Ce2 pairs at 6.03 Å", "energy_meV_per_magnetic_atom": -2.4}, {"order": "parallel spins", "energy_meV_per_magnetic_atom": 0}, {"order": "spins opposed in half of the Ce2–Ce2 pairs at 4.26 Å, half of the Ce1–Ce2 pairs at 4.26 Å, all of the Ce1–Ce1 pairs at 4.27 Å and all of the Ce2–Ce2 pairs at 6.03 Å", "energy_meV_per_magnetic_atom": 8.6}]}, "structure": {"cell": {"a": 8.519, "b": 12.057, "c": 4.267}, "sites": [["La", "2a", 0, 0, 0], ["Ce", "2b", 0.5, 0, 0], ["Ce", "4f", 0.25, 0.25, 0.5], ["Se", "4h", 0.2523, 0, 0.5], ["Se", "4i", 0, 0.2517, 0]], "relaxed_in": "r²SCAN+rVV10", "starting_structure": "a calculated one from the Alexandria database"}, "ground_state": {"method": "r²SCAN+rVV10", "program": "dft", "energy_above_hull_meV_per_atom": 1}, "notes_on_the_results": {"notes": ["By their coarse meshes of k-points, the list's energies can be several meV off.", "The magnetic order is undecided, since the lowest states are too close to rank with confidence. One of them has a net moment of 1.2 μB per formula unit, and the values are for another. Spins are opposed in half of the Ce1–Ce2 pairs at 4.26 Å and in all of the Ce2–Ce2 pairs at 4.26 Å. The pairs that Se bridges at over 140° are Ce–Se–Ce at 6.03 Å (179°), all parallel.", "This is the lowest state found from ten collinear starts. The list's distances and energies, per Ce, are from rougher runs with fewer k-points, on the structure relaxed from parallel spins. With the full k-points, and relaxed only where that promised a gain, this state lies 6.6 meV per Ce below parallel spins. Relaxing this order promised next to no gain, so its structure is the one to which the parallel start relaxed. The list leaves out further states, from 0.0 up."]}}